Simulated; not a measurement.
{"formula": "LaPdF6", "space_group": "P-1", "property": "refractive index and optical absorption", "method": {"name": "r²SCAN by independent particles, moved to HSE06's gap, without excitons, local fields, phonons or spin–orbit coupling", "program": "dft", "known_error": "We have no test on magnets, and in our tests on 54 other crystals with direct gaps over 1.2 eV, it missed the refractive index measured below the gap by 3% on average."}, "notes": ["The onsets share the error of HSE06's gap. In our one test on a magnet of a 4d or 5d metal HSE06's gap was about 2 eV wider than the measured one, and in 44 magnetic insulators of 3d metals it missed by 0.7 eV on average.", "The remaining notes are on the crystal's structure and ground state.", "r²SCAN can choose the wrong magnetic order, or give one to a crystal that really has none."], "caution": "Some of these results are doubtful; see the notes after them.", "values": {"refractive_index_at_long_wavelengths": 1.74, "electronic_permittivity": 3.01, "refractive_index_at_589_nm": 1.77, "refractive_index_at_589_nm_by_polarisation": {"at 22° from a": 1.7, "at 37° from b": 1.75, "at 55° from b": 1.87}, "birefringence_at_long_wavelengths": 0.147, "birefringence_at_589_nm": 0.163, "abbe_number": 22, "onset_of_direct_absorption_at_1_per_μm_eV": 3.45, "onset_above_band_gap_eV": 0.11, "onset_of_direct_absorption_at_10_per_μm_eV": 3.48, "direct_absorption_at_589_nm_per_μm": 0, "efficiency_of_an_ideal_solar_cell_0.5_μm_thick_by_direct_absorption_percent": 1.0}, "structure": {"cell": {"a": 4.288, "b": 4.801, "c": 5.583, "alpha": 80.09, "beta": 73.48, "gamma": 89.87}, "sites": [["La", "1a", 0, 0, 0], ["Pd", "1h", 0.5, 0.5, 0.5], ["F", "2i", 0.1421, 0.6061, 0.772], ["F", "2i", 0.2223, 0.1691, 0.5341], ["F", "2i", 0.4336, 0.7698, 0.1549]], "relaxed_in": "r²SCAN", "starting_structure": "a calculated one from the Alexandria database"}, "ground_state": {"method": "r²SCAN", "program": "dft", "energy_above_hull_meV_per_atom": 75, "magnetic_order": "antiferromagnetic"}, "notes_on_the_results": {"notes": ["Every transition is moved up by 1.73 eV, which makes the least direct gap 3.45 eV, as in HSE06. The band gap in HSE06 is 3.34 eV, and without phonons nothing is absorbed between the two.", "The transition across r²SCAN's least direct gap is weak: its Kane energy 2|p|²/m is 0.01 eV, as a mean over polarisations. No transition at that point up to 3.0 eV higher has a mean Kane energy of 1 eV. But absorption is strong just above that gap, so the transition across the least direct gap doesn't describe the edge.", "The polarisations' onsets lie close together: their spread, from where one reaches 1 per μm to where all do, is 0.02 eV.", "Up to 10 eV, the mean ε₂, smoothed by 0.1 eV, has 6 peaks, of which the lowest in energy and the most prominent are 1.3 at 3.5 eV, 3.1 at 6.9 eV, 3.1 at 7.6 eV and 0.96 at 9.5 eV.", "The shift exceeds the gap that it corrects, so the strength of the absorption near the edge is uncertain. Where that absorption is strong, the index is uncertain too, even at long wavelengths. In a magnet one shift for all transitions is crude, and those within an ion's own shell, which colour many such crystals, are missing. r²SCAN misplaces the f levels of La, so the transitions from or to them are unreliable.", "The remaining notes are on the crystal's structure and ground state.", "The crystal's relaxation moved far from the starting structure.", "Without a U, the gap in r²SCAN of a compound with moments on an open d shell can be several times too narrow."]}, "run_times": {"this_property": ["HSE06 single point with band energies (16 atoms, 36 k-points, bands at 7 k-points, spin-polarised): 40 s on 16 vCPUs (AMD EPYC).", "r²SCAN single point with independent-particle optics (16 atoms, 192 k-points, 96-point k-mesh for the optics, 153 bands, k·p interpolation between the k-points, spin-polarised): 78 s on 16 vCPUs (AMD EPYC).", "r²SCAN single point with independent-particle optics (16 atoms, 192 k-points, 1 k-point for the optics, 57 empty bands, spin-polarised): 35 s on 16 vCPUs (AMD EPYC).", "Together these used 41 vCPU-minutes."]}}